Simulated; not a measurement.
{"formula": "Ta4S9Cl8", "space_group": "I4mm", "property": "electric field gradients and quadrupole couplings", "method": {"name": "r²SCAN+rVV10", "program": "dft", "known_error": "In our tests on 74 crystals, 83 quadrupole couplings of various elements lay typically 10% from the measured ones, and within 25% four times in five, though small ones can be far off."}, "notes": ["The gradients are for atoms at rest. Vzz is the tensor's principal value of largest size. A coupling is the size of eQVzz/h, for the isotope's tabulated quadrupole moment Q (Stone, IAEA, INDC(NDS)-0833, 2021). A site's number counts its element's sites in the structure's order.", "Spin–orbit coupling is left out, which can move the gradients at and beside Ta. In our tests it moved some heavy elements' by next to nothing, and Bi's in Bi₂Se₃ by over half."], "caution": "Some of these results are doubtful; see the notes after them.", "structure": {"cell": {"a": 12.495, "c": 6.717}, "sites": [["Ta", "8d", 0.1878, 0, 0], ["S", "2a", 0, 0, 0.12], ["S", "8c", 0.1355, 0.1355, 0.7454], ["S", "8c", 0.2018, 0.2018, -0.0017], ["Cl", "8d", 0.2378, 0, 0.3343], ["Cl", "8d", 0.357, 0, 0.8572]], "relaxed_in": "r²SCAN+rVV10", "starting_structure": "a guess, made by putting other elements into another crystal's structure, and relaxing or resizing it with learned potentials"}, "values": {"sites": {"Ta": {"Vzz_1e21_V_per_m2": -7.16, "asymmetry": 0.95, "isotope": "181Ta", "quadrupole_coupling_size_MHz": 549, "highest_NQR_line_MHz": 106}, "S1": {"Vzz_1e21_V_per_m2": -6.81, "asymmetry": 0.0, "isotope": "33S", "quadrupole_coupling_size_MHz": 11.4, "highest_NQR_line_MHz": 5.72}, "S2": {"Vzz_1e21_V_per_m2": 19.0, "asymmetry": 0.04, "isotope": "33S", "quadrupole_coupling_size_MHz": 31.9, "highest_NQR_line_MHz": 16.0}, "S3": {"Vzz_1e21_V_per_m2": 22.0, "asymmetry": 0.08, "isotope": "33S", "quadrupole_coupling_size_MHz": 37.0, "highest_NQR_line_MHz": 18.5}, "Cl1": {"Vzz_1e21_V_per_m2": 10.3, "asymmetry": 0.67, "Vzz_axis": "towards a neighbouring Ta", "isotope": "35Cl", "quadrupole_coupling_size_MHz": 20.4, "highest_NQR_line_MHz": 11.0}, "Cl2": {"Vzz_1e21_V_per_m2": 9.63, "asymmetry": 0.58, "Vzz_axis": "towards a neighbouring Ta", "isotope": "35Cl", "quadrupole_coupling_size_MHz": 19.0, "highest_NQR_line_MHz": 10.0}}}, "ground_state": {"method": "r²SCAN+rVV10", "program": "dft", "energy_above_hull_meV_per_atom": 21, "magnetic_order": "none"}, "notes_on_the_results": {"notes": ["By Löwdin's projections, Cl1's p orbital along the axis of Vzz holds 1.67 electrons, and the two across it 1.85 each on average; Cl2's p orbital along the axis of Vzz holds 1.66 electrons, and the two across it 1.84 each on average. These counts move charge from anions to cations, so they compare only between sites with like neighbours, and to about 0.03 electron. In our tests an imbalance of under 0.2 electron followed the gradient poorly.", "Where the asymmetry is near 1, Vzz's sign and axis say little.", "The remaining notes are on the crystal's structure and ground state.", "In our tests on crystals of molecules, so narrow a gap in r²SCAN+rVV10 was typically 25 to 40% narrower than HSE06's."]}, "run_times": {"this_property": ["r²SCAN+rVV10 single point with electric field gradients (21 atoms, 81 k-points): 29 s on 4 vCPUs (AMD EPYC).", "r²SCAN+rVV10 single point (21 atoms, 81 k-points): 41 s on 4 vCPUs (AMD EPYC).", "Together these used 4.7 vCPU-minutes."]}}